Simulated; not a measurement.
{"formula": "Tm2Mn12P7", "space_group": "P-6", "property": "orbital make-up of the electronic states", "method": {"name": "r²SCAN, with Löwdin's projections of the states", "program": "our DFT code", "known_error": "In our tests on 61 crystals, our DFT code and VASP agreed within 0.05 eV on a centre and 1 point on a share nine times in ten, but another choice of orbitals often changes a share by 10 to 60% of itself, and typically moves a centre by 0.1 eV, or by 0.3 for an early metal's d and 0.7 for a metal's p."}, "notes": ["Our DFT code projects the states on free atoms' orbitals, made orthogonal by Löwdin's method, and our own script averages over energy, so counts and shares are approximate.", "A shell's centre is the mean energy of the middle 80% of its filled states, over all its element's atoms, and its marks are the means around their 10% and 90% points. Its count includes its share of the bonds, so a formally empty shell has one too.", "Energies are from the Fermi level, and states are counted down to −12 eV, or −17 for Tm 5d and P 3p. A shell may have gaps between its marks, so its centre is a mean and needn't be a level. Weight in a distant band can pull a mark far out, and the centre too.", "Densities of states are of both spins, and are converged to about 5%, except beside narrow peaks and in dips. Those at the Fermi level are averaged over about 0.1 eV, so beside a steep edge they take in its tail.", "The rest of the states lies in shells that aren't named, such as most elements' outer s, or in no orbital, as between the atoms. Most metals' empty p shells aren't projected on, so their neighbours' counts and shares take in part of that weight.", "The d shell of Tm is wide enough to take in part of the neighbours' states, so its weight in the filled states and at the Fermi level can be too high.", "The remaining notes are on the crystal's structure and ground state.", "Tm is calculated as trivalent, with its 4f electrons held in the core, so their moment and levels are left out. Its PAW file is pslibrary's, regenerated with an added f projector that was set by agreement with VASP.", "r²SCAN can give a metal moments that are too large, or that the real one lacks, and can choose the wrong order.", "r²SCAN's large moments on Mn made several metals' volumes over 5% too large in our tests."], "caution": "The crystal's structure or ground state is in some doubt; see the notes after the results.", "structure": {"cell": {"a": 9.599, "c": 3.645}, "sites": [["Tm", "1a", 0, 0, 0], ["Tm", "1d", "1/3", "2/3", 0.5], ["Mn", "3j", 0.0991, 0.3822, 0], ["Mn", "3j", 0.391, 0.2183, 0], ["Mn", "3k", 0.0518, 0.7652, 0.5], ["Mn", "3k", 0.5345, 0.1038, 0.5], ["P", "1e", "2/3", "1/3", 0], ["P", "3j", 0.0849, 0.6208, 0], ["P", "3k", 0.2465, 0.0443, 0.5]], "relaxed_in": "r²SCAN", "starting_structure": "a calculated one from the Materials Project"}, "values": {"filled_shells": {"Tm 5d": {"electrons_per_atom": 2.4, "centre_eV": null, "lower_mark_eV": null, "upper_mark_eV": -0.6}, "Mn 3d": {"electrons_per_atom": 5.8, "centre_eV": -2.74, "lower_mark_eV": -5.1, "upper_mark_eV": -0.8}, "P 3p": {"electrons_per_atom": 4.0, "centre_eV": -4.85, "lower_mark_eV": -6.8, "upper_mark_eV": -1.8}}, "states_at_the_fermi_level_per_eV_per_atom": 0.55, "mean_states_per_eV_per_atom_in_ranges_from_the_fermi_level": {"−1.5 to 0 eV": 0.65, "−0.3 to 0 eV": 0.52, "0 to 0.3 eV": 0.52, "0 to 1.5 eV": 0.61}, "shares_at_the_fermi_level_percent": {"Mn 3d": 75, "Tm 5d": 8, "P 3p": 7, "the rest": 11}, "states_at_the_fermi_level_per_eV_per_atom_of_its_element": {"Tm 5d": 0.46, "Mn 3d": 0.71, "P 3p": 0.11}}, "ground_state": {"method": "r²SCAN", "program": "our DFT code", "energy_above_hull_meV_per_atom": 0, "magnetic_order_without_4f_moments": "antiferromagnetic"}, "notes_on_the_results": {"notes": ["Part of Tm 5d lies far down, among the s bands, which pull its lower mark down to −9.9 eV, and can pull its centre too, which comes out at −3.52 eV, so neither is given as a value.", "Within 1.5 eV of the Fermi level the density of states, per eV and atom and averaged over about 0.1 eV, is highest (0.88) at the upper end of that range. Within 1.5 eV of the Fermi level it is lowest (0.45) at −0.35 eV.", "The remaining notes are on the crystal's structure and ground state.", "A non-collinear magnetic order, of which none was calculated, is likely to be lower.", "In its magnetic order, a distortion strains the crystal by up to 0.3% and shifts atoms by up to 0.04 Å, which is averaged out in the structure that is given."]}, "run_times": {"this_property": ["Our DFT code, r²SCAN single point with density of states (42 atoms, 120 k-points, 504-point k-mesh for the density of states, spin-polarised): 30 min on 16 vCPUs (AMD EPYC)."]}}